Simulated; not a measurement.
{"formula": "S", "space_group": "C222_1", "property": "band gap under pressure", "method": {"name": "r²SCAN+rVV10, from cells of slightly less and more volume with the shape and atoms relaxed, at 0 K", "program": "dft", "known_error": "In our tests of r²SCAN on nine mostly stiff crystals without moments, the gap's dE/d ln V was on average 1.0 eV from the measured one and its dE/dP 7 meV per GPa, though a soft crystal's error per GPa can be many times that."}, "notes": ["Its molecules, chains or layers are only weakly bound to one another, so the modulus, and any slope per GPa, is rough.", "The remaining notes are on the crystal's structure and ground state.", "Another structure of this formula, a measured one (COD 9011362) in space group Fddd, made of separate S₈ molecules, lies 29 meV per atom below the crystal.", "The gap in r²SCAN+rVV10 is typically 20 to 30% too narrow, by our tests."], "caution": "Some of these results are doubtful; see the notes after them.", "structure": {"cell": {"a": 5.243, "b": 7.916, "c": 4.771}, "sites": [["S", "8c", 0.1697, 0.0977, 0.1583]], "relaxed_in": "r²SCAN+rVV10", "starting_structure": "a calculated one from the Alexandria database"}, "values": {"gap_slope_with_pressure_meV_per_GPa": -15.2, "gap_slope_with_log_volume_eV": 0.17, "least_direct_gap_slope_with_log_volume_eV": -0.64, "hydrostatic_bulk_modulus_GPa": 10.9}, "measured": ["Measured on S (orthorhombic, Fddd): bulk modulus 7.7 GPa.", "Measured on S (Fddd): bulk modulus 7.8 GPa (298 K).", "Measured on S (orthorhombic, Fddd): pressure slope of the gap -74 meV/GPa (298 K, indirect gap, up to 25 GPa, optical absorption)."], "ground_state": {"method": "r²SCAN+rVV10", "program": "dft", "energy_above_hull_meV_per_atom": 29, "band_gap_eV": 1.83, "magnetic_order": "none"}, "notes_on_the_results": {"notes": ["With 2% less and more volume (steps of 0.02 in ln V), and the shape and atoms relaxed, the pressure changes by +0.23 and −0.20 GPa, which is a bulk modulus of 10.9 GPa. Each 1% of volume changes a by 0.37%, b by 0.40% and c by 0.23%.", "The r²SCAN+rVV10 gap changes by −2 meV when squeezed and by +4 meV when stretched, so dE/d ln V is 0.17 eV and dE/dP is −15.2 meV per GPa.", "The least direct gap changes by +14 meV when squeezed and by −12 meV when stretched, so its dE/d ln V is −0.64 eV and its dE/dP is 58.8 meV per GPa.", "A slope of under 1 eV in the volume is within the method's error, so even its sign is unsure."]}, "run_times": {"this_property": ["r²SCAN+rVV10 relaxation in a fixed cell, 6 runs (4 atoms, 392 k-points): from 11 s (1 step) to 34 s (4 steps) on 4 vCPUs (Intel Xeon), summing to 2.2 min.", "r²SCAN+rVV10 single point with band energies, 3 runs (4 atoms, bands at 58 k-points): from 10 s (90 k-points) to 10 s (105 k-points) on 4 vCPUs (Intel Xeon), summing to 30 s.", "Together these used 11 vCPU-minutes."]}}